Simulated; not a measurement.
{"formula": "Sc4HfIn5", "space_group": "P4/mmm", "property": "relaxed structure and formation energy", "method": {"name": "r²SCAN", "program": "dft", "known_error": "On alloys and other crystals with few anions or none in our tests, it missed measured formation enthalpies by 0.05 eV per atom and volumes by 1.5% on average. Its competing phases and elements may have used any of our builds. Put on one zero, their energies agreed within 0.13 meV per atom in nine of ten, but about one magnetic run in fifty ended in another state."}, "notes": ["A learned potential took the relaxation's first steps, and DFT finished it. No distortion of lower symmetry was looked for, except any that an order of spins or orbitals brings, so the crystal may be unstable against one.", "The values with spin–orbit coupling rest on a further run, with no atom moved and the spins started along c. All the others leave it out.", "The hull is built from a list of measured and predicted phases of these elements, in the same method. Most of those were relaxed by a learned potential and then loosely by DFT, which in a few left the potential's cell as it was.", "In our tests the cohesive energies of 22 transition metals missed by 0.4 eV per atom on average, and a compound carries its elements' errors in proportion.", "The states at the Fermi level are averaged over about 0.1 eV.", "A label such as Sc1 counts that element's sites, in the structure's order.", "The formation energy is relative to hcp Sc (ferromagnetic in r²SCAN, unlike the real metal; the moments lower that metal by about 40 meV per Sc atom), hcp Hf and tetragonal In.", "Our list of phases has no other structure of this formula, so none was compared.", "r²SCAN can give a metal moments that are too large, or that the real one lacks, and can choose the wrong order."], "caution": "Some of these results are doubtful; see the notes after them.", "values": {"formation_energy_eV_per_atom": -0.495, "energy_above_hull_meV_per_atom": 1, "cohesive_energy_eV_per_atom": 3.94, "band_gap_eV": 0.0, "states_at_fermi_level_per_eV_per_atom": 0.5, "unenhanced_sommerfeld_coefficient_mJ_per_K2_per_mol_of_atoms": 1.18, "density_g_per_cm3": 7.03, "volume_Å3_per_atom": 22.03, "magnetic_order": "antiferromagnetic", "kind_of_order_is_decided_in_this_method": false, "net_moment_μB_per_formula_unit": 0.0, "formation_energy_with_spin_orbit_eV_per_atom": -0.5, "band_gap_with_spin_orbit_eV": 0.0, "states_at_fermi_level_with_spin_orbit_per_eV_per_atom": 0.5, "dimensions_of_bonding": 3, "is_polar": false, "nearest_neighbours_Å": {"Hf–In": 3.12, "Sc–In": 3.13}, "neighbours": {"Sc1": "8 In (4 at 3.13 and 4 at 3.15 Å) and 4 Sc at 3.17 Å [cuboctahedron]", "Sc2": "8 In at 3.14 Å and 4 Sc at 3.17 Å [cuboctahedron]", "Hf": "8 In at 3.12 Å and 4 Hf at 3.17 Å [cuboctahedron]", "In1": "8 Sc at 3.14 Å and 4 In at 3.17 Å [cuboctahedron]", "In2": "4 Hf at 3.12 Å, 4 Sc at 3.13 Å and 4 In at 3.17 Å [cuboctahedron]", "In3": "8 Sc (4 at 3.14 and 4 at 3.15 Å) and 4 In at 3.17 Å [cuboctahedron]"}, "lowest_mixture_of_other_formulas": [{"formula": "ScIn", "space_group": "P4/mmm", "share_of_atoms": 0.8, "formation_energy_eV_per_atom": -0.556, "structure_is_from": "the Materials Project"}, {"formula": "HfIn", "space_group": "P4/mmm", "share_of_atoms": 0.2, "formation_energy_eV_per_atom": -0.257, "structure_is_by_analogy": true}], "energy_above_that_mixture_meV_per_atom": 1}, "structure": {"cell": {"a": 3.167, "c": 21.963}, "sites": [["Sc", "2g", 0, 0, 0.1988], ["Sc", "2g", 0, 0, 0.3997], ["Hf", "1a", 0, 0, 0], ["In", "1d", 0.5, 0.5, 0.5], ["In", "2h", 0.5, 0.5, 0.0991], ["In", "2h", 0.5, 0.5, 0.2996]], "relaxed_in": "r²SCAN", "before_relaxation": {"source": "a calculated one from the Alexandria database", "space_group": "P4/mmm", "cell": {"a": 3.173, "c": 22.08}, "sites": [["Sc", "2g", 0, 0, 0.1984], ["Sc", "2g", 0, 0, 0.3997], ["Hf", "1a", 0, 0, 0], ["In", "1d", 0.5, 0.5, 0.5], ["In", "2h", 0.5, 0.5, 0.0991], ["In", "2h", 0.5, 0.5, 0.2993]]}}, "notes_on_the_results": {"notes": ["The magnetic order is undecided, since the lowest states are too close to rank with confidence."]}, "run_times": {"relaxation_and_ground_state": ["The learned potential PET-MAD, first guess at the structure, which DFT may not use (10 atoms): 11 s on 4 vCPUs (AMD EPYC).", "r²SCAN single point, 12 runs (10 atoms): from 14 s (50 k-points, spin-polarised) to 36 s (196 k-points, spin-polarised, light settings) on 4 vCPUs (AMD EPYC), summing to 5.2 min.", "r²SCAN single point, 21 runs (spin-polarised): from 8 s (10 atoms, 484 k-points) to 76 s (40 atoms, 64 k-points, light settings) on 16 vCPUs, summing to 7.2 min.", "r²SCAN relaxation, 6 runs (spin-polarised): from 17 s (10 atoms, 196 k-points, 5 steps) to 45 s (20 atoms, 208 k-points, 4 steps) on 16 vCPUs (AMD EPYC), summing to 2.7 min.", "r²SCAN single point, 5 runs (20 atoms, spin-polarised, light settings): from 27 s to 40 s (both of those: 121 k-points) on 16 vCPUs (AMD EPYC), summing to 2.9 min.", "r²SCAN single point with band energies (10 atoms, 484 k-points, bands at 120 k-points, spin-polarised): 33 s on 16 vCPUs (AMD EPYC).", "r²SCAN single point with density of states (10 atoms, 98 k-points, 784-point k-mesh for the density of states, spin-polarised): 17 s on 16 vCPUs (AMD EPYC).", "r²SCAN+SOC single point with density of states (10 atoms, 98 k-points, 784-point k-mesh for the density of states): 39 s on 16 vCPUs (AMD EPYC).", "Together these used 4.2 vCPU-hours."]}}